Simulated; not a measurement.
{"formula": "Sc2Zn5Sn", "space_group": "Cmcm", "property": "electric field gradients and quadrupole couplings", "method": {"name": "r²SCAN", "program": "dft", "known_error": "In our tests on 74 crystals, 83 quadrupole couplings of various elements lay typically 10% from the measured ones, and within 25% four times in five, though small ones can be far off."}, "notes": ["The gradients are for atoms at rest. Vzz is the tensor's principal value of largest size. A coupling is the size of eQVzz/h, for the isotope's tabulated quadrupole moment Q (Stone, IAEA, INDC(NDS)-0833, 2021). A site's number counts its element's sites in the structure's order.", "Spin–orbit coupling is left out, which can move the gradients at and beside Sn. In our tests it moved some heavy elements' by next to nothing, and Bi's in Bi₂Se₃ by over half."], "caution": "Some of these results are doubtful; see the notes after them.", "structure": {"cell": {"a": 4.116, "b": 15.678, "c": 8.812}, "sites": [["Sc", "4a", 0, 0, 0], ["Sc", "4c", 0, 0.1965, 0.25], ["Zn", "4c", 0, 0.3813, 0.25], ["Zn", "8f", 0, 0.1922, 0.6064], ["Zn", "8f", 0, 0.3486, 0.5242], ["Sn", "4c", 0, 0.545, 0.25]], "relaxed_in": "r²SCAN", "starting_structure": "a calculated one from the Alexandria database"}, "values": {"sites": {"Sc1": {"Vzz_1e21_V_per_m2": -2.1, "asymmetry": 0.72, "Vzz_axis": "at 60° to its shortest bond (to Sn)", "isotope": "45Sc", "quadrupole_coupling_size_MHz": 11.1, "highest_NQR_line_MHz": 2.25}, "Sc2": {"Vzz_1e21_V_per_m2": -0.97, "asymmetry": 0.07, "Vzz_axis": "along a", "isotope": "45Sc", "quadrupole_coupling_size_MHz": 5.14, "highest_NQR_line_MHz": 1.1}, "Zn1": {"Vzz_1e21_V_per_m2": 2.9, "asymmetry": 0.68, "isotope": "67Zn", "quadrupole_coupling_size_MHz": 8.56, "highest_NQR_line_MHz": 2.38}, "Zn2": {"Vzz_1e21_V_per_m2": 3.05, "asymmetry": 0.7, "isotope": "67Zn", "quadrupole_coupling_size_MHz": 9.01, "highest_NQR_line_MHz": 2.5}, "Zn3": {"Vzz_1e21_V_per_m2": 2.44, "asymmetry": 0.58, "isotope": "67Zn", "quadrupole_coupling_size_MHz": 7.18, "highest_NQR_line_MHz": 2.04}, "Sn": {"Vzz_1e21_V_per_m2": -1.87, "asymmetry": 0.18}}}, "ground_state": {"method": "r²SCAN", "program": "dft", "energy_above_hull_meV_per_atom": 12, "magnetic_order": "none"}, "notes_on_the_results": {"notes": ["At Zn1, Zn2, Zn3 and Sn, a coarser mesh of k-points may change the gradient by up to a quarter, or by 0.04 × 10²¹ V/m² where it is small."]}, "run_times": {"this_property": ["r²SCAN single point with electric field gradients, 2 runs (16 atoms): 20 s (400 k-points) and 28 s (640 k-points) on 16 vCPUs (AMD EPYC)."]}}